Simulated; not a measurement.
{"formula": "C9H10N4O", "space_group": "P-1", "property": "effective masses", "method": {"name": "r²SCAN+rVV10 without spin–orbit coupling or phonons, as the bare bands' conductivity masses, averaged over each edge's carriers at 300 K", "program": "The DFT code and BoltzTraP2 26.3.1"}, "notes": ["A carrier's mass is the harmonic mean over directions.", "The distance to the next band is the least at one k-point, among the states within 0.1 eV of the edge.", "Values are capped at 50 mₑ. A heavier mass is only rough, and the interpolation's noise can make it far too light.", "Coordinates of k are in the reciprocal axes of the conventional cell.", "The remaining notes are on the crystal's structure and ground state.", "In a crystal of molecules, the gap in r²SCAN+rVV10 was typically 35 to 45% narrower than by G₀W₀ in our tests."], "values": {"electron_mass_mₑ": 4.2, "electron_masses_by_direction_mₑ": {"at 19° from a": 3.1, "at 20° from [110]": 4.1, "at 16° from the normal to the ab plane": 7.1}, "electron_density_of_states_mass_mₑ": 5.8, "effective_density_of_conduction_states_at_300_K_per_cm3": 3.5e+20, "conduction_bottom_at": "zone-boundary point k = (0, 0, 0.5)", "distance_to_the_next_conduction_band_eV": 0.0, "hole_mass_mₑ": 6.4, "hole_masses_by_direction_mₑ": {"at 14° from [10−1]": 3.3, "at 17° from [1−11]": 6.8, "at 20° from [110]": "over 50"}, "hole_density_of_states_mass_mₑ": 7.8, "effective_density_of_valence_states_at_300_K_per_cm3": 5.5e+20, "valence_top_at": "Γ", "distance_to_the_next_valence_band_eV": 0.06}, "structure": {"cell": {"a": 6.952, "b": 7.766, "c": 9.439, "alpha": 107.72, "beta": 89.69, "gamma": 111.68}, "sites": [["C", "2i", 0.0118, 0.2796, 0.0582], ["C", "2i", 0.0154, 0.4815, 0.7226], ["C", "2i", 0.0346, 0.2358, 0.5], ["C", "2i", 0.0734, 0.6573, 0.4178], ["C", "2i", 0.2154, 0.5156, 0.7795], ["C", "2i", 0.235, 0.2688, 0.5568], ["C", "2i", 0.3234, 0.4088, 0.6963], ["C", "2i", 0.3739, 0.0959, 0.3407], ["C", "2i", 0.4733, 0.0817, 0.8282], ["H", "2i", 0.0391, 0.6568, 0.0154], ["H", "2i", 0.0393, 0.876, 0.6067], ["H", "2i", 0.134, 0.2325, 0.0106], ["H", "2i", 0.121, 0.8439, 0.9301], ["H", "2i", 0.228, 0.6809, 0.4616], ["H", "2i", 0.2324, 0.2501, 0.2748], ["H", "2i", 0.2901, 0.6234, 0.8871], ["H", "2i", 0.3446, 0.1301, 0.1369], ["H", "2i", 0.4177, 0.1081, 0.5534], ["H", "2i", 0.478, 0.4331, 0.7415], ["O", "2i", 0.1034, 0.4231, 0.2022], ["N", "2i", 0.2911, 0.1447, 0.2393], ["N", "2i", 0.3483, 0.1554, 0.4856], ["N", "2i", 0.4264, 0.1486, 0.9453], ["N", "2i", 0.4869, 0.984, 0.3075]], "relaxed_in": "r²SCAN+rVV10", "starting_structure": "a measured one from the Crystallography Open Database"}, "ground_state": {"method": "r²SCAN+rVV10", "program": "dft", "energy_above_hull_meV_per_atom": 208, "magnetic_order": "none"}, "notes_on_the_results": {"notes": ["Two bands meet at the conduction bottom, to within 5 meV.", "Holes, whose edge lies at Γ: 3.29 mₑ at 14° from [10−1], 6.79 at 17° from [1−11] and 50 at 20° from [110], with a harmonic mean of 6.37. Their density-of-states mass, with all bands and valleys, is 7.79 mₑ. At the edge's own wavevector, the next band lies 0.29 eV lower. Among the states within 0.1 eV of the edge, that vertical distance falls to about 0.06 eV.", "The remaining notes are on the crystal's structure and ground state.", "Its volume ends 8% smaller and its cell's b ends 8% shorter than in the measured structure from which it began. The calculation leaves out thermal and zero-point expansion."], "on_the_method": {"known_error": "We have no test on crystals of molecules or on bands as narrow as its electrons' and holes', whose masses depend strongly on the functional, and whose real carriers often hop as small polarons."}}, "run_times": {"this_property": ["r²SCAN+rVV10 single point with band energies, 6 runs (48 atoms, 24 k-points): from 7 s (bands at 1 k-point) to 30 s (bands at 320 k-points) on 16 vCPUs (AMD EPYC), summing to 2.0 min.", "BoltzTraP2, band interpolation and Boltzmann transport (48 atoms, 6 bands, 408 irreducible k-points): 5 s on 4 vCPUs (AMD EPYC).", "Together these used 32 vCPU-minutes."]}}